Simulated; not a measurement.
{"formula": "MgSiO3", "space_group": "P2_1/c", "property": "point defect", "of": {"defect": "Al on Si's site", "site": ["Si", "4e", 0.0536, 0.1629, 0.825]}, "method": {"name": "HSE06 supercell at one k-point, with the atoms relaxed from where r²SCAN left them after a search in PBEsol, and corrected for its size, with r²SCAN's changes of energy in a larger supercell of 160 atoms", "program": "VASP 6.6.1, with our DFT code for the band gap and the permittivities, and pydefect 0.10.1 for the correction", "known_error": "Only two deep acceptors' levels were checked, which were 0.06 and 0.13 eV deeper than measured; those tests had no larger supercell and no relaxation in the hybrid."}, "notes": ["Only the nearest neighbours are listed, so longer bonds may be left out. An element's sites are numbered in the order in which the structure lists them.", "The remaining notes are on the crystal's structure and ground state.", "The gap in r²SCAN is typically 20 to 30% too narrow, by our tests."], "caution": "Some of these results are doubtful; see the notes after them.", "structure": {"cell": {"a": 9.375, "b": 8.81, "c": 5.166, "beta": 103.28}, "sites": [["Mg", "4e", 0.2441, 0.0127, 0.4573], ["Mg", "4e", 0.2489, 0.6536, 0.4652], ["Si", "4e", 0.0536, 0.1629, 0.825], ["Si", "4e", 0.4567, 0.159, 0.2527], ["O", "4e", 0.1057, 0.193, 0.1543], ["O", "4e", 0.1239, 0.6604, 0.7474], ["O", "4e", 0.1344, 0.0176, 0.7447], ["O", "4e", 0.3665, 0.6604, 0.1797], ["O", "4e", 0.3769, 0.5009, 0.6979], ["O", "4e", 0.3938, 0.2185, 0.5115]], "relaxed_in": "r²SCAN", "starting_structure": "a measured one from the Crystallography Open Database"}, "values": {"host_band_gap_eV": 6.73, "stable_charges": [0, -1], "transition_levels": [{"charges": "0/-1", "above_valence_band_eV": 1.35, "below_conduction_band_eV": 5.39}], "capture_of_a_carrier": {"charge_before": 0, "captures": "electron", "zero_phonon_line_eV": 5.39, "relaxation_energy_eV": 1.49, "mean_phonon_energy_meV": 74, "huang_rhys_factor": 20.2, "classical_barrier_to_nonradiative_capture_eV": 2.54, "emission_peak_if_radiative_eV": 3.89, "emission_width_at_300_K_eV": 0.83}}, "ground_state": {"method": "r²SCAN", "program": "our DFT code", "energy_above_hull_meV_per_atom": 0, "magnetic_order": "none"}, "notes_on_the_results": {"notes": ["Charges from +1 to −1 were calculated, in a supercell of 80 atoms whose images lie 9.6 Å apart. There, at one mean-value k-point, away from Γ, VASP relaxed 34 defect structures with PBEsol, and then, with r²SCAN, the best at each charge that the defect held. A relaxation stops, often at its first step in the second functional, once it is predicted to gain under 4 meV more in the first or 8 meV in the second, and that gain is counted. One that runs out of steps may have up to 50 meV left. The size correction (after Kumagai and Oba) uses a static permittivity of 6.0 to 7.5 by axis. Each of two sites of Si had its own search through the charges. The numbers here are for the site Si1, on which the defect costs least in r²SCAN, to within 0.05 eV, at a charge of 0.", "VASP then relaxed the perfect cell and three of the defect's structures in HSE06, on the same lattice. The perfect cell's atoms moved by up to 0.01 Å, which gained 0.02 eV, and the defect's structures were given the same moves beforehand. The valence-band top is the perfect cell's highest level, moved by r²SCAN's step from its k-point to the true top. The gap of 6.73 eV is HSE06's by our DFT code on r²SCAN's structure, plus the 0.01 eV by which relaxing widened it at the cell's k-point.", "With r²SCAN, VASP also relaxed the states that are stable or nearly so in a larger supercell, of 160 atoms whose images lie 12.3 Å apart, and corrected them likewise. That changed their energies by +0.02 eV at 0 and 0.00 eV at −1. HSE06 wasn't run in that cell, and its energies at those charges are given the same changes.", "As the Fermi level rises through the gap, the defect's charge goes from 0 to −1. (0/−1) lies 1.35 eV above the valence-band top and 5.39 eV below the conduction-band bottom. No positive state was found to be stable in the gap (though the crossing (+1/0) lies only 0.40 eV inside the valence band).", "Counting from the valence-band top, the study from r²SCAN's energies, in HSE06's gap of 6.72 eV on r²SCAN's structure, has (0/−1) at 1.51 eV.", "At a charge of −1, it has 4 O at 1.70 to 1.81 Å, where Si had 4 O at 1.59 to 1.68 Å. At a charge of 0, with one unpaired electron and 74% of the atoms' spin on one O, it has 4 O at 1.71 to 1.80 Å, where Si had 4 O at 1.59 to 1.68 Å.", "At a charge of +1 it can rearrange, but the best such structure that was found misses being stable by 0.40 eV where it comes nearest: it has 4 O at 1.73 to 1.84 Å, where Si had 4 O at 1.59 to 1.68 Å, and lies 0.9 Å off the site, and one O atom has moved 1.2 Å off its site, and two O have formed a bond of 1.52 Å.", "The defect's own relaxation in HSE06 gained 0.02 eV at +1, 0.05 eV at 0 and 0.01 eV at −1.", "At a charge of 0 the defect can capture an electron from the conduction-band bottom, which frees 5.39 eV. The atoms then move, by 1.9 amu^½ Å in mass-weighted distance, and give 1.49 eV to phonons, so the emission peaks at 3.89 eV. Of that relaxation, 0.45 eV is the correction for the cell's size, mostly for the ions' polarisation beyond it. The motion and its forces are only those within the cell. By the forces that set off that motion, the phonons' mean energy is 74 meV, and so the Huang–Rhys factor is 20. That makes the band 0.78 eV wide at half its height in the cold, and 0.83 eV at 300 K. The two states' parabolas cross 2.5 eV up, which is the classical barrier to capture without light. Any error in HSE06's gap passes into these energies. Stiff modes rule the phonons' mean energy, so the Huang–Rhys factor is a lower bound. In our one test, HSE06 put the emission of C in GaN 0.6 eV too low.", "The levels on the other site are only for information, and are from r²SCAN's energies in the first supercell, counted from HSE06's valence-band top. On Si2 it costs 0.47 eV more in mid-gap, and has (+1/0) at 0.18 eV; (0/−1) at 1.79 eV.", "HSE06 often makes so wide a gap too narrow, by a few tenths of an eV or, in the widest, by over 2 eV, so levels may lie further from one edge or both than is given, and one just inside the true gap may be missed."]}, "run_times": {"this_property": ["Our DFT code, r²SCAN single point (40 atoms, 24 k-points): 24 s on 4 vCPUs (Intel Xeon 6975P-C).", "Our DFT code, HSE06 single point with band energies (40 atoms, 16 k-points, bands at 4 k-points): 3.5 min on 16 vCPUs (AMD EPYC).", "Our DFT code, r²SCAN single point with band energies (40 atoms, 54 k-points, bands at 4 k-points): 43 s on 4 vCPUs (AMD EPYC 7R13).", "Our DFT code, r²SCAN DFPT Γ-point phonons, permittivity and Born charges with their ground state (40 atoms, 24 k-points, further k-points of its own for the field's response): 2.1 min on 16 vCPUs (AMD EPYC).", "pydefect, finite-size charge corrections, 38 runs: 1 to 3 s each on 4 vCPUs, summing to 90 s.", "Its runs, timed or not, include those on the perfect crystal, and the semilocal search for the defect's structures."]}}